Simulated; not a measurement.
{"formula": "Ti3VN4", "space_group": "Pm-3m", "property": "thermal expansion", "method": {"name": "the quasi-harmonic approximation to first order (Grüneisen's relation), by finite displacements in r²SCAN", "program": "The DFT code for the forces and stresses, with our own scripts for the phonons and their sums", "known_error": "In our test of r²SCAN on 24 metals, mostly elements, the mean coefficient near 300 K was typically 10% from the measured one, and nine in ten were within 27%."}, "notes": ["The phonons are frozen waves at 4 special wavevectors, in supercells of up to 48 atoms, with the crystal pulled and pushed by up to 0.8%.", "The modes and the stiffness are kept as at 0 K, so above 300 K a real crystal's coefficient usually rises further than these do.", "The full quasi-harmonic approximation, which lets the crystal soften as it swells and here, as a simplification, takes each frequency as a straight line in the strain, is no surer than the first order.", "In our test, a finer set of wavevectors typically moved the Grüneisen parameter of a group of modes by under 0.1, but by up to 0.4, and its mean frequency by up to 6%.", "The listed modes are at the volume of 0 K, and their Grüneisen parameters are for pressure from all sides. A single mode's is less sure than a group's, above all at a low frequency.", "Left out are defects, melting and other changes of phase, and any anharmonicity beyond the modes' shift with strain.", "The spins are held in their order of 0 K at every temperature, so the change of volume as that order is lost, as in Invar, is left out too, as is their heat capacity.", "In our test of r²SCAN on magnetic metals, the mean coefficient was 1% too high for Fe, 18% too high for Co, 19% too low for Ni (against values from memory), and 2.4 times the measured one for Cr, which is near its Néel point.", "A mean coefficient is over the directions, and at one temperature unless a range is named. The bulk moduli are Reuss's bound. Those at 0 and 300 K are the static lattice's at those temperatures' volumes, so they have only the softening that comes from swelling. The modes are grouped by frequency, and their Grüneisen parameters are weighted by heat capacity. Those, the thermal pressures and any compliances are at the volume of 0 K with zero-point motion, and the mean coefficient is the thermal pressure over three times the modulus there.", "Wavevectors q are in the reciprocal axes of the conventional cell.", "The remaining notes are on the crystal's structure and ground state.", "r²SCAN can give a metal moments that are too large, or that the real one lacks, and can choose the wrong order."], "values": {"mean_linear_expansion_at_300_K_1e-6_per_K": 7.0, "mean_linear_expansion_by_temperature_1e-6_per_K": {"100 K": 2.4, "200 K": 5.3, "300 K": 7.0, "400 K": 7.8, "500 K": 8.3, "700 K": 8.8, "1000 K": 9.0, "1300 K": 9.2}, "mean_linear_expansion_from_300_to_1000_K_1e-6_per_K": 8.5, "fully_quasi_harmonic_expansion_at_300_K_1e-6_per_K": 7.2, "mean_gruneisen_parameter_at_300_K": 1.78, "mean_frequency_by_half_of_the_modes_cm-1": {"lower": 230, "upper": 547}, "gruneisen_parameter_by_half_of_the_modes": {"lower": 1.8, "upper": 1.7}, "part_of_mean_expansion_by_half_of_the_modes_1e-6_per_K": {"lower": 4.3, "upper": 2.6}, "thermal_pressure_at_300_K_MPa_per_K": 5.8, "zero_point_swelling_percent_of_volume": 0.75, "volume_at_300_K_Å3_per_atom": 9.49, "density_at_300_K_g_per_cm3": 5.48, "static_bulk_modulus_GPa": 287, "bulk_modulus_at_0_K_GPa": 280, "bulk_modulus_at_300_K_GPa": 277, "heat_capacity_at_constant_pressure_at_300_K_J_per_K_mol_atoms": 18.9, "specific_heat_at_300_K_J_per_g_K": 0.604, "electrons_part_of_heat_capacity_J_per_K_mol_atoms": 0.2, "calculated_wavevectors": [{"at": "q = (1/6, 1/6, 1/6)", "percent_of_zone": 29.6, "modes_as_cm-1_and_gruneisen_parameter": [[127, 2.0], [127, 2.0], [205, 1.21], [215, 0.99], [215, 0.99], [218, 1.69], [236, 1.21], [255, 1.55], [255, 1.55], [276, 1.68], [276, 1.68], [315, 1.49], [518, 2.08], [518, 2.08], [528, 1.97], [534, 1.94], [534, 1.94], [536, 1.97], [555, 1.56], [555, 1.56], [557, 1.72], [572, 1.5], [572, 1.5], [584, 1.27]]}, {"at": "q = (1/2, 1/6, 1/6)", "percent_of_zone": 44.4, "modes_as_cm-1_and_gruneisen_parameter": [[186, 2.58], [190, 2.29], [190, 2.91], [193, 1.45], [206, 1.75], [210, 1.28], [242, 1.33], [264, 1.85], [270, 1.41], [279, 1.32], [285, 1.47], [303, 1.5], [506, 2.08], [514, 2.11], [516, 2.0], [518, 2.09], [541, 1.79], [544, 1.77], [550, 1.61], [554, 1.45], [562, 1.44], [565, 1.68], [570, 1.58], [601, 1.17]]}, {"at": "q = (1/2, 1/2, 1/6)", "percent_of_zone": 22.2, "modes_as_cm-1_and_gruneisen_parameter": [[165, 4.4], [169, 4.0], [180, 3.04], [180, 3.04], [214, 1.69], [214, 1.69], [227, 2.28], [236, 1.09], [280, 1.3], [280, 1.3], [293, 1.38], [308, 1.37], [503, 2.09], [503, 2.09], [521, 1.91], [525, 1.94], [531, 1.78], [531, 1.78], [547, 1.45], [562, 1.32], [585, 1.55], [585, 1.55], [586, 1.54], [605, 1.12]]}, {"at": "R", "percent_of_zone": 3.7, "modes_as_cm-1_and_gruneisen_parameter": [[158, 4.3], [158, 4.3], [158, 4.3], [182, 3.62], [182, 3.62], [195, 2.07], [195, 2.07], [195, 2.07], [253, 2.12], [286, 1.3], [286, 1.3], [286, 1.3], [528, 1.88], [528, 1.88], [528, 1.88], [535, 1.73], [535, 1.73], [535, 1.73], [551, 1.33], [551, 1.33], [608, 1.46], [608, 1.46], [608, 1.46], [610, 1.11]]}]}, "structure": {"cell": {"a": 4.22}, "sites": [["Ti", "3c", 0, 0.5, 0.5], ["V", "1a", 0, 0, 0], ["N", "1b", 0.5, 0.5, 0.5], ["N", "3d", 0.5, 0, 0]], "relaxed_in": "r²SCAN", "starting_structure": "an ordered model of a disordered alloy, made by putting other elements into a structure from the Materials Project or the Crystallography Open Database and relaxing it with the learned potential PET-OMat"}, "ground_state": {"method": "r²SCAN", "program": "dft", "energy_above_hull_meV_per_atom": 1, "magnetic_order": "antiferromagnetic"}, "notes_on_the_results": {"notes": ["The wavevectors were chosen by the learned potential PET-OMat, which gives 9.6 × 10⁻⁶/K for the mean coefficient, on a structure that the potential relaxed and DFT didn't. In our tests such a set typically missed a denser one's mean coefficient by 1%, and one time in ten by 4%.", "No mode at these wavevectors has a negative Grüneisen parameter.", "In DFT the crystal has no imaginary mode at the wavevectors that were calculated for these numbers, near the volume that zero-point motion gives it. The electrons are smeared by 0.25 eV, which can hide an instability that comes from states near the Fermi level. The crystal is stable throughout the zone in the learned potential PET-OMat, on a structure that the potential relaxed and DFT didn't.", "A separate calculation of its harmonic spectrum, by frozen waves, found no imaginary mode at its own wavevectors."]}, "run_times": {"this_property": ["The learned potential PET-OMat, relaxation, and quasi-harmonic phonons in supercells (8-atom unit cell): 52 s on 4 vCPUs (Intel Xeon).", "r²SCAN single point, 26 runs (spin-polarised): from 7 s (16 atoms, 9×9×9 k-mesh) to 3.9 min (48 atoms, 72 k-points) on 16 vCPUs (AMD EPYC), summing to 51 min.", "Together these used 14 vCPU-hours."]}}